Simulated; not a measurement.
{"formula": "TlNb(AsO4)2", "space_group": "P-3m1", "property": "Bader charges", "method": {"name": "r²SCAN, with Bader's analysis of the density", "program": "our DFT code", "known_error": "In our tests on over 100 crystals, our DFT code's and VASP's mean charges of an element differed by 0.01 e in the median, and by about 0.3 e at most, in perchlorates, where our DFT code's match a calculation with all the electrons."}, "notes": ["Sites are numbered by element in the order of the structure's list, and are given only where an element's atoms differ by 0.05 e or more.", "A Bader charge is not an oxidation state: in a salt it's usually smaller, and in an alloy it also counts how the atoms share the space.", "Our own script averages the atoms' charges, and gives any maximum of the density on a bond between two like atoms of a non-metal or metalloid to those atoms.", "The values leave out spin–orbit coupling.", "The remaining notes are on the crystal's structure and ground state.", "In a wide-gap oxide of Ti, V, Nb, Ta, Mo or W, the gap in r²SCAN is typically 0 to 15% below the measured edge of absorption, by our tests."], "structure": {"cell": {"a": 5.431, "c": 7.982}, "sites": [["Tl", "1a", 0, 0, 0], ["Nb", "1b", 0, 0, 0.5], ["As", "2d", "1/3", "2/3", 0.2698], ["O", "2d", "1/3", "2/3", 0.0663], ["O", "6i", 0.1675, 0.8325, 0.3547]], "relaxed_in": "r²SCAN", "starting_structure": "a calculated one from the Alexandria database"}, "values": {"mean_charges_e": {"Tl": 0.87, "Nb": 3.01, "As": 2.89, "O": -1.21}, "charges_of_unlike_sites_e": {"O1": -1.15, "O2": -1.22}, "mean_basin_volumes_Å3": {"Tl": 30.8, "Nb": 8.8, "As": 8.1, "O": 17.0}}, "ground_state": {"method": "r²SCAN", "program": "our DFT code", "energy_above_hull_meV_per_atom": 38, "magnetic_order": "none"}, "notes_on_the_results": {"notes": ["The basins leave out 6% of the cell, where the density is under 0.001 electrons per bohr³."]}, "run_times": {"this_property": ["Our DFT code, r²SCAN single point with Bader charges (12 atoms, 240 k-points): 21 s on 4 vCPUs (Intel Xeon)."]}}